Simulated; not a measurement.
{"formula": "CeMg2Rh3", "space_group": "P-3m1", "property": "optical response and colour of a metal", "method": {"name": "r²SCAN", "program": "dft", "known_error": "In our tests on 21 metals, its reflectance near 633 nm missed the measured one by 4 percentage points in the median, but by 19 to 28 in copper, TiN and AuAl₂, and in an earlier test by 38 in VN."}, "notes": ["The spectrum is that of independent particles, without local fields or spin–orbit coupling. The free electrons' damping isn't calculated, but taken as 0.1 eV. The transitions between bands are smeared by 0.1 eV, and their lifetimes, which would smooth peaks and dips, are left out.", "A reflectance is a flat surface's at normal incidence, and the colour is that of its mirror reflection in daylight. They and ε are means over polarisations. The film is free-standing and has that mean ε, and the sunlight is AM1.5G. The sphere is far smaller than the wavelength, and a value for a range is a mean over photon energy. The dip is the lowest clear local minimum from 390 to 750 nm, and its place is only rough.", "Correlation, which makes the electrons of a narrow f band heavier, is left out, so the real plasma energies are probably lower. r²SCAN misplaces the f levels of Ce, so the transitions from or to them are unreliable.", "The lowest plasmon is taken as the first energy at which ε₁ rises through zero with an ε₂ under 2, or under 5 if that zero is sharp. The strongest peak of energy loss can lie far higher. Over 8 eV ε₁ often grazes zero, so the plasmon can be many eV wide, and another zero could have counted. Its energy hasn't been tested against measurement.", "The remaining notes are on the crystal's structure and ground state.", "r²SCAN leaves the 4f electron of trivalent Ce at the Fermi level, which can make an insulator a metal. A partly filled 4f shell has several states in r²SCAN, and a calculation can end in one that is up to 0.1 eV per atom above the lowest."], "values": {"unscreened_plasma_energy_of_free_electrons_eV": 3.81, "polarisation_of_plasmon_and_onset": "none, as they are those of the mean ε", "lowest_plasmon_eV": 13.85, "interband_onset_eV": null, "reflectance_percent": {"450 nm": 53, "550 nm": 57, "633 nm": 57, "650 nm": 58}, "permittivity_at_633_nm": {"ε1": 0.05, "ε2": 25}, "dip_in_reflectance": {"wavelength_nm": 470, "reflectance_percent": 52}, "interband_ε2": {"0.5 eV": 43, "0.75 eV": 53, "1 eV": 44, "1.25 eV": 34, "1.5 eV": 28, "2 eV": 25, "3 eV": 17, "5 eV": 6.2}, "colour_CIELAB": {"L*": 80, "a*": 0, "b*": 3, "C*": 3}, "sunlight_absorbed_by_an_opaque_piece_percent": 41, "daylight_through_a_10_nm_film_percent": 20, "width_of_hyperbolic_range_eV": 0.0, "absorption_of_a_small_sphere_in_water_um2_per_um3": {"400 to 700 nm": 13, "700 to 1350 nm": 4.5}, "mean_interband_ε2_from_800_to_2500_nm": 42}, "structure": {"cell": {"a": 4.593, "c": 5.518}, "sites": [["Ce", "1a", 0, 0, 0], ["Mg", "2d", "1/3", "2/3", 0.3531], ["Rh", "1b", 0, 0, 0.5], ["Rh", "2d", "1/3", "2/3", 0.8324]], "relaxed_in": "r²SCAN", "starting_structure": "a calculated one from the Alexandria database"}, "ground_state": {"method": "r²SCAN", "program": "dft", "energy_above_hull_meV_per_atom": 0, "magnetic_order": "none"}, "notes_on_the_results": {"notes": ["The free electrons' plasma energy is 3.81 eV (3.8 across c and 3.9 along c). The mean ε₁ first rises through zero at 0.45 eV, but with an ε₂ of 53 that is too damped to count as a plasmon. The lowest zero that is sharp, or has little loss, is the plasmon at 13.85 eV.", "Up to 8 eV, the mean ε₂ of the transitions between bands has a local peak of 53 at 0.8 eV. It is already over 1 at 0.3 eV, the lowest energy that is looked at, so no onset is given. A clear window, in which it stays under 1 just above the plasmon, is looked for only where the plasmon lies under 5 eV.", "At 633 nm, by axis, ε is −0.77 + 26i across c and 1.7 + 24i along c. Depending on the polarisation, it reflects 58% across c and 56% along c, a contrast of 2 points.", "The absorption of a small sphere of it in water has no strong, clear peak between 0.5 and 5 eV, but rises to 85 μm² per μm³ by 5 eV. The sphere's plasmon needs ε₁ near −3.5 and a small ε₂.", "From 1.04 eV to 1.53 eV, ε₁ is negative for one polarisation and positive for another, and that is the widest of several such stretches. But to count as hyperbolic it has to be larger in size than ε₂ in both, and no such range is 0.05 eV wide. Within that stretch it comes nearest at 1.24 eV, where ε is −5.7 + 36i across c and 8.8 + 34i along c."]}, "run_times": {"this_property": ["r²SCAN single point with independent-particle optics (6 atoms, 800 k-points, 100 bands, k·p interpolation between the k-points): 72 s on 4 vCPUs (Intel Xeon)."]}}